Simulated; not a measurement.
{"formula": "Mg5Rh6Bi", "space_group": "Cmmm", "property": "electric field gradients and quadrupole couplings", "method": {"name": "r²SCAN", "program": "dft", "known_error": "In our tests on 74 crystals, 83 quadrupole couplings of various elements lay typically 10% from the measured ones, and within 25% four times in five, though small ones can be far off."}, "notes": ["The gradients are for atoms at rest. Vzz is the tensor's principal value of largest size. A coupling is the size of eQVzz/h, for the isotope's tabulated quadrupole moment Q (Stone, IAEA, INDC(NDS)-0833, 2021, and for Bi arXiv:2503.19488). A site's number counts its element's sites in the structure's order. The gradients are calculated with harder PAW data than usual, which can change the gradients at elements other than Bi by about a tenth.", "Spin–orbit coupling is left out, which can move the gradients at and beside Bi. In our tests it moved some heavy elements' by next to nothing, and Bi's in Bi₂Se₃ by over half."], "caution": "Some of these results are doubtful; see the notes after them.", "values": {"sites": {"Mg1": {"Vzz_1e21_V_per_m2": 0.98, "asymmetry": 0.23, "isotope": "25Mg", "quadrupole_coupling_size_MHz": 4.73, "highest_NQR_line_MHz": 1.41}, "Mg2": {"Vzz_1e21_V_per_m2": -0.06, "asymmetry": 0.37, "isotope": "25Mg", "quadrupole_coupling_size_MHz": 0.277, "highest_NQR_line_MHz": 0.081}, "Mg3": {"Vzz_1e21_V_per_m2": -0.45, "asymmetry": 0.5, "isotope": "25Mg", "quadrupole_coupling_size_MHz": 2.17, "highest_NQR_line_MHz": 0.623}, "Rh1": {"Vzz_1e21_V_per_m2": -2.35, "asymmetry": 0.5}, "Rh2": {"Vzz_1e21_V_per_m2": 2.24, "asymmetry": 0.04}, "Bi": {"Vzz_1e21_V_per_m2": 2.07, "asymmetry": 0.97, "Vzz_axis": "along c", "isotope": "209Bi", "quadrupole_coupling_size_MHz": 21.1, "highest_NQR_line_MHz": 3.23}}}, "structure": {"cell": {"a": 4.433, "b": 13.274, "c": 6.249}, "sites": [["Mg", "2a", 0, 0, 0], ["Mg", "4i", 0, 0.3335, 0], ["Mg", "4j", 0, 0.3277, 0.5], ["Rh", "4l", 0, 0.5, 0.2475], ["Rh", "8n", 0, 0.1666, 0.247], ["Bi", "2d", 0, 0, 0.5]], "relaxed_in": "r²SCAN", "starting_structure": "a calculated one from the Alexandria database"}, "ground_state": {"method": "r²SCAN", "program": "dft", "energy_above_hull_meV_per_atom": 0, "magnetic_order": "none"}, "notes_on_the_results": {"notes": ["At Bi, a coarser mesh of k-points changes the gradient by 10%.", "By Löwdin's projections, Bi's p orbital along the axis of Vzz holds 1.14 electrons, and the two across it 1.16 each on average. These counts move charge from anions to cations, so they compare only between sites with like neighbours, and to about 0.03 electron. In our tests an imbalance of under 0.2 electron followed the gradient poorly.", "At Mg1, Mg2, Mg3, Rh1 and Rh2, a coarser mesh of k-points may change the gradient by up to a quarter, or by 0.04 × 10²¹ V/m² where it is small.", "Where the asymmetry is near 1, Vzz's sign and axis say little."]}, "run_times": {"this_property": ["r²SCAN single point with electric field gradients (12 atoms, 1,050 k-points, 800 eV cutoff): 34 s on 16 vCPUs (AMD EPYC).", "r²SCAN single point with electric field gradients (12 atoms, 480 k-points, 800 eV cutoff): 63 s on 4 vCPUs (AMD EPYC).", "r²SCAN single point (12 atoms, 480 k-points): 42 s on 4 vCPUs (AMD EPYC).", "Together these used 16 vCPU-minutes."]}}